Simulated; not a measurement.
{"formula": "NaCuHfS3", "space_group": "P2_1/m", "property": "orbital make-up of the electronic states", "method": {"name": "r²SCAN, with Löwdin's projections of the states", "program": "our DFT code", "known_error": "In our tests on 61 crystals, our DFT code and VASP agreed within 0.05 eV on a centre and 1 point on a share nine times in ten, but another choice of orbitals often changes a share by 10 to 60% of itself, and typically moves a centre by 0.1 eV, or by 0.3 for an early metal's d and 0.7 for a metal's p."}, "notes": ["Our DFT code projects the states on free atoms' orbitals, made orthogonal by Löwdin's method, and our own script averages over energy, so counts and shares are approximate.", "A shell's centre is the mean energy of the middle 80% of its filled states, over all its element's atoms, and its marks are the means around their 10% and 90% points. Its count includes its share of the bonds, so a formally empty shell has one too.", "Energies are from the valence-band top, and states are counted down to −12 eV, or −17 for Hf 5d and S 3p. A shell may have gaps between its marks, so its centre is a mean and needn't be a level. Weight in a distant band can pull a mark far out, and the centre too.", "The shares of the highest filled and the lowest empty state are means over any states that are degenerate with them. Those within 0.3 eV can differ, since a flatter band nearby can outweigh that state.", "The rest of the states lies in shells that aren't named, such as most elements' outer s, or in no orbital, as between the atoms. Most metals' empty p shells aren't projected on, so their neighbours' counts and shares take in part of that weight.", "These states are calculated without spin–orbit coupling, which would split Hf 5d.", "The remaining notes are on the crystal's structure and ground state.", "r²SCAN puts Cu's and Ag's filled d levels too high, so such a compound's gap is typically 0.6 to 1.1 eV too narrow, and can close."], "structure": {"cell": {"a": 7.603, "b": 3.689, "c": 8.88, "beta": 106.89}, "sites": [["Na", "2e", 0.2314, 0.25, 0.2751], ["Cu", "2e", 0.0833, 0.25, 0.5954], ["Hf", "2e", 0.6876, 0.25, 0.1681], ["S", "2e", 0.0931, 0.25, 0.8547], ["S", "2e", 0.559, 0.25, 0.8568], ["S", "2e", 0.7565, 0.25, 0.4598]], "relaxed_in": "r²SCAN", "starting_structure": "a calculated one from the Alexandria database"}, "values": {"filled_shells": {"Cu 3d": {"electrons_per_atom": 9.7, "centre_eV": -2.55, "lower_mark_eV": -4.3, "upper_mark_eV": -1.1}, "Hf 5d": {"electrons_per_atom": 2.7, "centre_eV": null, "lower_mark_eV": null, "upper_mark_eV": -1.7}, "S 3p": {"electrons_per_atom": 4.8, "centre_eV": -3.55, "lower_mark_eV": -5.4, "upper_mark_eV": -1.3}}, "shares_within_0.3_eV_of_the_valence_band_top_percent": {"S 3p": 49, "Cu 3d": 42, "Hf 5d": 7, "the rest": 2}, "shares_within_0.3_eV_of_the_conduction_band_bottom_percent": {"Hf 5d": 73, "S 3p": 13, "Cu 3d": 2, "the rest": 12}, "shares_of_the_highest_filled_state_percent": {"S 3p": 53, "Cu 3d": 40, "Hf 5d": 6, "the rest": 1}, "shares_of_the_lowest_empty_state_percent": {"Hf 5d": 75, "S 3p": 12, "Cu 3d": 1, "the rest": 12}}, "ground_state": {"method": "r²SCAN", "program": "our DFT code", "energy_above_hull_meV_per_atom": 0, "magnetic_order": "none"}, "notes_on_the_results": {"notes": ["Part of Hf 5d lies far down, among the s bands, which pull its lower mark down to −12.1 eV, and can pull its centre too, which comes out at −4.61 eV, so neither is given as a value."]}, "run_times": {"this_property": ["Our DFT code, r²SCAN single point with density of states (12 atoms, 128 k-points, 840-point k-mesh for the density of states): 45 s on 16 vCPUs (Intel Xeon)."]}}